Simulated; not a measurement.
{"formula": "SrWON2", "space_group": "P1", "property": "point defect", "of": {"defect": "Nb on W's site", "site": ["W", "1a", 0.6352, 0.6164, 0.1075]}, "method": {"name": "HSE06 supercell at one k-point, with the atoms held where r²SCAN left them after a search in PBEsol, and corrected for its size", "program": "VASP 6.6.1, with our DFT code for the band gap and the permittivities, and pydefect 0.10.1 for the correction"}, "notes": ["Where Nb has a partly filled d or f shell, its levels are less sure, since its structures and spins come from semilocal functionals, and a hybrid too can misplace such a shell.", "Only the nearest neighbours are listed, so longer bonds may be left out."], "caution": "Some of these results are doubtful; see the notes after them.", "structure": {"cell": {"a": 5.613, "b": 5.664, "c": 9.802, "alpha": 74.53, "beta": 73.71, "gamma": 60.72}, "sites": [["Sr", "1a", 0, 0, 0], ["Sr", "1a", 0.2345, 0.2729, 0.2445], ["Sr", "1a", 0.4874, 0.5349, 0.4836], ["Sr", "1a", 0.7432, 0.7678, 0.7451], ["W", "1a", 0.1028, 0.1576, 0.6115], ["W", "1a", 0.386, 0.3946, 0.8575], ["W", "1a", 0.6352, 0.6164, 0.1075], ["W", "1a", 0.8409, 0.9211, 0.3731], ["O", "1a", 0.2469, 0.7507, 0.2658], ["O", "1a", 0.2693, 0.1867, 0.7797], ["O", "1a", 0.4949, 0.0039, 0.036], ["O", "1a", 0.773, 0.7159, 0.2675], ["N", "1a", 0.0091, 0.5044, 0.5214], ["N", "1a", 0.2609, 0.7146, 0.7431], ["N", "1a", 0.4762, 0.5272, 0.0013], ["N", "1a", 0.5114, 1.0057, 0.5053], ["N", "1a", 0.7396, 0.2472, 0.2466], ["N", "1a", 0.7596, 0.2258, 0.7665], ["N", "1a", 0.9836, 0.507, 1.0007], ["N", "1a", 0.9972, 0.029, 0.4967]], "relaxed_in": "r²SCAN", "starting_structure": "a calculated one from the Open Quantum Materials Database"}, "values": {"host_band_gap_eV": 1.41, "stable_charges": [0, -1], "transition_levels": [{"charges": "0/-1", "above_valence_band_eV": null, "below_conduction_band_eV": null}]}, "ground_state": {"method": "r²SCAN", "program": "our DFT code", "energy_above_hull_meV_per_atom": 0, "magnetic_order": "none"}, "notes_on_the_results": {"notes": ["Charges from +1 to −1 were calculated, in a supercell of 60 atoms whose images lie 9.7 Å apart. There, at one mean-value k-point, away from Γ, VASP relaxed twelve defect structures with PBEsol, and then, with r²SCAN, the best at each charge that the defect held. A relaxation stops, often at its first step in the second functional, once it is predicted to gain under 4 meV more in the first or 8 meV in the second, and that gain is counted. One that runs out of steps may have up to 50 meV left. The size correction (after Kumagai and Oba) uses a static permittivity of 26 to 74 by axis. Of three sites it is on the one that is lowest at a charge of −1, by 0.04 and 0.24 eV in PBEsol. Its other charges were started only there, and on another site its levels may differ. Of the four sites that W has, only three were calculated.", "VASP then ran HSE06 on two of the defect's structures and on the perfect cell, with the atoms held. Those are the states that were stable in r²SCAN or might become so, with any other spin that lay lowest in PBEsol but that neither of the two could hold, and the hybrid hasn't tested any other charge. The valence-band top is the perfect cell's highest level, moved by r²SCAN's step from its k-point to the true top, and the gap of 1.4 eV is HSE06's by our DFT code. These values leave out spin–orbit coupling, which narrows the ground state's gap by 0.02 eV.", "A carrier is widely spread in the hybrid. In so small a cell its exchange with itself and the size correction then make its level too deep, so that isn't settled. In our tests such acceptors came out 0.15 to 0.35 eV deeper than measured.", "As the Fermi level rises through the gap, the defect's charge goes from 0 to −1. (0/−1) isn't settled, and came out 0.02 eV above the valence-band top and 1.38 eV below the conduction-band bottom. No positive state was found to be stable in the gap.", "Counting from the valence-band top, the study from r²SCAN's energies, in the same gap, has (0/−1) shallow, under 0.01 eV from the valence-band top by a hydrogen-like model.", "At a charge of −1, it has 3 N at 1.92 to 2.15 Å and 3 O at 2.02 to 2.22 Å, where W had 3 N at 1.82 to 2.07 Å and 3 O at 1.93 to 2.23 Å. At a charge of 0, with one unpaired electron and 63% of the atoms' spin on four N and two W, it has 3 N at 1.91 to 2.14 Å and 3 O at 2.01 to 2.21 Å, where W had 3 N at 1.82 to 2.07 Å and 3 O at 1.93 to 2.23 Å.", "At a charge of 0, HSE06 leaves a force of 1.2 eV/Å, net of any in the perfect cell, on an atom, so that state might gain up to some tenths of an eV by relaxing. At a charge of 0 a carrier has a wide orbital, which in so small a cell gains up to 0.17 eV too much by exchange with itself, so it may be bound that much less.", "The remaining notes are on the crystal's structure and ground state.", "At its size, the gap in r²SCAN is typically 20 to 40% too narrow, by our tests, and can be under half the real one."], "on_the_method": {"known_error": "Only two deep acceptors' levels were checked, which were 0.06 and 0.13 eV deeper than measured."}}, "run_times": {"this_property": ["Our DFT code, r²SCAN single point (20 atoms, 32 k-points): 16 s on 4 vCPUs (AMD EPYC).", "Our DFT code, HSE06 single point with band energies (20 atoms, 75 k-points, bands at 1 k-point): 3.2 min on 32 vCPUs (AMD EPYC).", "Our DFT code, r²SCAN single point with band energies (20 atoms, 75 k-points, bands at 4 k-points): 12 s on 16 vCPUs (AMD EPYC).", "Our DFT code, r²SCAN DFPT Γ-point phonons, permittivity and Born charges with their ground state (20 atoms, 108 k-points, further k-points of its own for the field's response): 4.7 min on 16 vCPUs (AMD EPYC).", "pydefect, finite-size charge corrections, 16 runs: 2 to 3 s each on 4 vCPUs (Intel Xeon), summing to 34 s.", "Its runs, timed or not, include those on the perfect crystal, and the semilocal search for the defect's structures."]}}